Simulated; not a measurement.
{"material": "amorphous Ge₅₀Sb₁₅Sn₅Te₃₀", "nominal_atomic_percent": {"Ge": 50.0, "Sb": 15.0, "Sn": 5.0, "Te": 30.0}, "how_its_cells_were_made": "A learned potential (a NEP) cooled 6 melts of about 100 atoms (starting temperature 1200 K) at 0.7 K/ps, under 0.3 GPa, and another, PET-MAD, annealed them. VASP, in r²SCAN+rVV10 without spin, then relaxed each glass's atoms and volume at 0 K. The melts were cooled under a load, which was chosen to bring six trial glasses near their measured densities. So fast a quench leaves more disorder than a real glass has, and the composition may really crystallise or unmix.", "cell": "Number 2 of 6. One cell's values scatter about the glass's.", "atoms_in_the_cell": {"Ge": 52, "Sb": 16, "Sn": 5, "Te": 31}, "structure": {"method": "A learned potential's quench, last relaxed in r²SCAN+rVV10 by our DFT code.", "cubic_cell_side_angstrom": 14.535, "positions_angstrom": {"Ge": [[7.35, 0.11, 2.2], [8.12, 4.85, 10.75], [13.52, 13.84, 2.42], [11.56, 1.38, 14.15], [0.43, 10.05, 10.37], [3.91, 13.69, 4.32], [9.83, 14.01, 5.38], [9.04, 1.84, 5.64], [4.82, 12.31, 10.37], [11.95, 5.65, 2.43], [4.63, 11.97, 7.86], [11.08, 2.11, 1.93], [13.73, 11.44, 2.87], [13.37, 11.44, 8.87], [7.92, 2.58, 7.77], [12.63, 11.22, 5.13], [9.67, 14.51, 13.41], [13.72, 4.61, 13.23], [9.31, 8.68, 6.11], [7.42, 10.18, 5.79], [11.59, 9.9, 9.91], [6.18, 13.04, 3.55], [8.99, 3.4, 2.01], [7.72, 12.61, 5.39], [12.98, 0.14, 8.13], [5.99, 0.78, 0.34], [10.96, 4.16, 9.57], [12.65, 10.1, 1.1], [11.02, 9.4, 4.54], [0.62, 3.54, 6.74], [6.07, 11.0, 2.25], [0.36, 3.6, 4.2], [5.02, 13.37, 13.7], [7.65, 9.91, 13.14], [12.49, 3.47, 3.49], [11.18, 3.16, 5.6], [9.09, 13.4, 1.01], [5.56, 4.91, 11.53], [9.78, 4.78, 12.63], [7.66, 1.47, 13.26], [1.71, 1.56, 3.96], [8.28, 3.63, 14.2], [11.63, 12.94, 6.78], [8.54, 4.92, 8.25], [5.5, 2.04, 8.5], [10.38, 5.28, 6.58], [9.55, 5.72, 2.64], [2.28, 2.12, 8.27], [3.69, 10.36, 11.39], [8.18, 11.11, 0.88], [8.95, 6.49, 4.94], [12.66, 6.34, 0.17]], "Sb": [[9.9, 13.33, 10.92], [3.46, 14.28, 11.7], [10.52, 7.22, 13.33], [10.12, 9.53, 1.96], [8.49, 7.37, 0.88], [13.96, 0.22, 14.36], [11.84, 3.13, 12.14], [9.84, 8.16, 8.79], [4.5, 2.79, 1.22], [6.21, 8.79, 3.8], [10.88, 14.16, 2.86], [10.4, 10.74, 12.17], [3.97, 11.34, 0.56], [7.24, 2.33, 3.67], [12.74, 2.82, 7.72], [0.76, 5.33, 11.12]], "Sn": [[6.36, 6.6, 7.91], [0.98, 7.97, 4.46], [2.92, 2.66, 13.25], [2.05, 12.06, 5.78], [3.56, 5.42, 5.47]], "Te": [[12.72, 13.89, 10.68], [12.55, 7.22, 4.42], [9.78, 11.76, 8.15], [14.22, 9.86, 6.67], [6.92, 7.28, 11.0], [1.53, 11.38, 12.43], [4.92, 9.17, 13.51], [12.08, 6.61, 8.09], [13.33, 8.2, 11.18], [6.73, 5.18, 5.19], [3.85, 1.58, 5.45], [2.79, 0.15, 2.0], [6.43, 13.89, 7.29], [6.13, 5.06, 14.51], [3.92, 8.38, 5.42], [2.65, 8.8, 9.6], [1.09, 14.16, 8.17], [0.45, 2.93, 0.36], [5.8, 1.56, 11.21], [2.93, 5.55, 12.91], [0.74, 2.55, 10.57], [1.11, 6.12, 7.04], [14.47, 14.33, 4.91], [12.62, 11.76, 13.6], [1.78, 5.39, 2.94], [14.4, 8.2, 0.68], [6.39, 9.99, 8.17], [1.64, 10.71, 3.05], [6.94, 12.37, 12.05], [4.46, 4.54, 8.79], [9.65, 1.68, 9.54]]}}, "density": {"method": "The volume that VASP's r²SCAN+rVV10 gave after the learned potential's quench.", "known_error": "It was about 4% under the measured density in 32 chalcogenide glasses and films.", "g_per_cm3": 5.56}, "thermal_conductivity": {"method": "Calculated by the harmonic theory of Allen and Feldman, in r²SCAN+rVV10 without spin, by our plane-wave PAW DFT code. That relaxed the cell's atoms again at its volume, to 0.003 eV/Å, and found its force constants by perturbation theory, at 300 eV and Γ. They were interpolated to 4×4×4 wavevectors. The long-ranged forces of the Born charges are left out in this cell, where the filled and empty levels at that k-point, which may be a defect's, lie within 0.5 eV, and the levels there are smeared by 0.05 eV. A mode's diffusivity sums its couplings to the others by the heat flux, and we gave that sum's delta function a Gaussian's standard deviation of 0.35 meV, which is four spacings of the lower half of the modes. The modes have Bose–Einstein statistics, and the structure is frozen at every temperature. Anharmonicity, the long free paths of sound waves, any electrons' heat and a film's interfaces are left out.", "known_error": "It usually reads low, and it failed its check on changes. For about 35 chalcogenide glasses and films at room temperature, it gave a median of about 0.75 of the measured value, and 0.6 to 1.15 for eight in ten. Most bulk selenides read about 0.7, as did Ge₂Sb₂Te₅, the best-measured film, while one laboratory's films and two Te-rich glasses mostly read high. It followed the changes among bulk Ge–Ga–Se glasses, but among like tellurides it did worse than assuming none. Other temperatures are unchecked, and many such glasses soften or crystallise below 600 K.", "at_300_k_w_per_m_k": 0.181, "along_x_y_and_z_at_300_k_w_per_m_k": [0.167, 0.191, 0.185], "by_temperature_w_per_m_k": {"100 K": 0.165, "150 K": 0.175, "200 K": 0.178, "250 K": 0.18, "300 K": 0.181, "400 K": 0.182, "500 K": 0.183, "600 K": 0.183}}, "run_times": ["r²SCAN+rVV10 relaxation, perturbation theory and Allen–Feldman sums in our DFT code (104 atoms): 864 s on 16 vCPUs (AMD EPYC)."]}